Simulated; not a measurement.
{"formula": "Cs3(B12H12)Cl", "space_group": "R-3m", "property": "Seebeck coefficient against doping and temperature", "of": {"carriers": "electrons"}, "method": {"name": "Boltzmann equation at a constant relaxation time, on r²SCAN's bands with spin–orbit coupling", "program": "The DFT code and BoltzTraP2 26.3.1", "known_error": "In our only tests with gaps over 1 eV in r²SCAN, on three oxides and TiCoSb, whose gaps reach 2.2 eV, it fell short of all 14 measured coefficients, typically by a third."}, "notes": ["BoltzTraP2 interpolated the bands from 112 k-points that symmetry leaves distinct, and misses further points near the edges by about 1 meV.", "Each mass is that of one parabolic band with as many electrons and the same conductivity or Seebeck coefficient.", "The values without an axis are for grains of all orientations side by side.", "While one sign of carrier conducts, the coefficient depends on how the relaxation time changes with energy, and not on its length. The second set of values has scattering in proportion to the density of states, which in doped crystals missed measurements by more, nearly always falling short, and sometimes had the wrong sign.", "Doping only moves the Fermi level in the static crystal's bands, which is crude at 10²¹ per cm³. Phonon drag and polarons are left out, and whether the crystal can be so doped or so heated isn't calculated.", "The remaining notes are on the crystal's structure and ground state.", "The gap in r²SCAN is typically 20 to 30% too narrow, by our tests."], "structure": {"cell": {"a": 10.387, "c": 11.784}, "sites": [["Cs", "9d", 0.5, 0, 0.5], ["B", "18h", 0.0569, 0.9431, 0.3862], ["B", "18h", 0.0922, 0.9078, 0.5271], ["H", "18h", 0.0976, 0.9024, 0.306], ["H", "18h", 0.1575, 0.8425, 0.5473], ["Cl", "3a", 0, 0, 0]], "relaxed_in": "r²SCAN", "starting_structure": "a calculated one from the Materials Project"}, "values": {"net_doping_per_cm3": [1e+18, 1e+19, 1e+20, 1e+21], "seebeck_coefficient_microvolt_per_K": {"300 K": [-389, -200, -81, -33], "600 K": [-502, -308, -151, -62], "900 K": [-579, -384, -208, -86]}, "seebeck_coefficient_with_scattering_by_density_of_states_microvolt_per_K": {"300 K": [-334, -151, -17, -5], "600 K": [-422, -228, -67, -13], "900 K": [-482, -286, -113, -23]}, "seebeck_coefficient_by_axis_microvolt_per_K": {"a": {"300 K": [-388, -200, -79, -31], "600 K": [-500, -307, -149, -59], "900 K": [-576, -380, -204, -82]}, "c": {"300 K": [-389, -201, -84, -36], "600 K": [-505, -312, -156, -68], "900 K": [-586, -390, -214, -96]}}, "conductivity_over_relaxation_time_1e18_per_ohm_m_s": {"300 K": [0.064, 0.63, 5.8, 44], "600 K": [0.06, 0.59, 5.5, 43], "900 K": [0.055, 0.55, 5.2, 42]}, "conductivity_over_relaxation_time_by_axis_1e18_per_ohm_m_s": {"a": {"300 K": [0.067, 0.67, 6.1, 44], "600 K": [0.063, 0.62, 5.7, 43], "900 K": [0.057, 0.57, 5.4, 41]}, "c": {"300 K": [0.057, 0.57, 5.3, 44], "600 K": [0.054, 0.54, 5.2, 44], "900 K": [0.051, 0.51, 4.9, 43]}}, "fermi_level_above_the_conduction_band_bottom_eV": {"300 K": [-0.05, 0.02, 0.16, 0.46], "600 K": [-0.16, -0.04, 0.13, 0.45], "900 K": [-0.3, -0.12, 0.09, 0.43]}, "conductivity_mass_in_electron_masses": {"300 K": [0.44, 0.44, 0.48, 0.64], "600 K": [0.47, 0.47, 0.51, 0.65], "900 K": [0.51, 0.51, 0.54, 0.68]}, "seebeck_mass_in_electron_masses": {"300 K": [0.44, 0.45, 0.61, 1.1], "600 K": [0.53, 0.54, 0.66, 1.1], "900 K": [0.65, 0.66, 0.74, 1.0]}, "highest_power_factor_over_relaxation_time_1e10_W_per_m_K2_s": {"300 K": 4.7, "600 K": 17, "900 K": 32}, "doping_at_that_power_factor_per_cm3": {"300 K": 1e+21, "600 K": 1e+21, "900 K": 7e+20}, "seebeck_coefficient_at_that_power_factor_microvolt_per_K": {"300 K": -33, "600 K": -62, "900 K": -100}, "with_a_coefficient_of_at_least_100_microvolt_per_K": {"highest_power_factor_over_relaxation_time_1e10_W_per_m_K2_s": {"300 K": 3.2, "600 K": 15}, "doping_at_that_power_factor_per_cm3": {"300 K": 5e+19, "600 K": 3e+20}, "seebeck_coefficient_at_that_power_factor_microvolt_per_K": {"300 K": -100, "600 K": -101}}, "gap_of_these_bands_eV": 5.6}, "ground_state": {"method": "r²SCAN", "program": "dft", "energy_above_hull_meV_per_atom": 0, "magnetic_order": "none"}, "notes_on_the_results": {"notes": ["The bands have a gap of 5.60 eV, against a gap of 5.62 eV without spin–orbit coupling.", "Within 0.3 eV of their bottom, the conduction bands have minima at Γ (one valley) and at the zone-boundary point k = (0, 1, 0.5) (one valley, 0.15 eV higher). Here k is in the reciprocal axes of the conventional cell. Valleys with a barrier of under 15 meV between them count as one.", "The highest power factor is sought among the dopings of 10¹⁷ to 10²¹ per cm³ that give the coefficient the carriers' own sign, and leave the Fermi level within 0.5 eV of the gap. At 300 and 600 K it is still rising at one of those limits. At 300 and 600 K its coefficient is under 100 μV/K in size, so the carriers' own conduction of heat would leave a poor thermoelectric."]}, "run_times": {"this_property": ["r²SCAN+SOC single point with band energies, 3 runs (28 atoms, 32 k-points): from 17 s (bands at 19 k-points) to 56 s (bands at 103 k-points) on 16 vCPUs (Intel Xeon), summing to 90 s.", "BoltzTraP2, band interpolation and Boltzmann transport (28 atoms, 16 bands, 112 irreducible k-points): 5 s on 4 vCPUs (AMD EPYC).", "BoltzTraP2, band interpolation and search for valleys (28 atoms, 16 bands, 112 irreducible k-points): 2 s on 4 vCPUs (AMD EPYC).", "Together these used 24 vCPU-minutes."]}}